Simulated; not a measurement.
{"formula": "TiBi2", "space_group": "Fddd", "property": "dilute substitutional solute", "of": {"solute": "Sn"}, "method": {"name": "r²SCAN supercell, relaxed in a fixed cell and corrected for its strain", "program": "dft", "known_error": "In pure non-magnetic metals, plain r²SCAN missed 22 measured heats of solution by 0.13 eV on average and up to 0.5, 32 changes of volume by 0.6 Å³ and up to 3.8, with transition metals' the worst, and 18 bindings with a vacancy by 0.07 eV and up to 0.2, and all three heats at saturation were 0.3 to 0.7 eV too high; no compound was checked."}, "notes": ["One atom of Sn took the place of one of Bi or Ti in a supercell of 48 atoms that repeats every 10.2 Å, and the atoms were relaxed in the fixed cell. Each of three unlike sites was calculated.", "An element's sites are numbered in the order in which the structure lists them.", "The values leave out spin–orbit coupling."], "values": {"replaces": "Bi", "site": ["Bi", "16f", 0.125, 0.292, 0.125], "heat_of_solution_from_its_element_eV": -0.23, "chemical_potential_of_the_replaced_atom_for_that_heat_from_its_element_eV": 0.0, "heat_of_solution_at_saturation_eV": 0.06, "change_of_volume_Å3_per_solute_atom": -4.1}, "structure": {"origin_choice": 2, "cell": {"a": 5.798, "b": 10.241, "c": 19.64}, "sites": [["Ti", "16g", 0.125, 0.125, 0.2513], ["Bi", "16f", 0.125, 0.292, 0.125], ["Bi", "16g", 0.125, 0.125, 0.5467]], "relaxed_in": "r²SCAN", "starting_structure": "a calculated one from the Open Quantum Materials Database"}, "ground_state": {"method": "r²SCAN", "program": "dft", "energy_above_hull_meV_per_atom": 2, "magnetic_order": "none"}, "notes_on_the_results": {"notes": ["Its heat of solution on Bi1 is −0.23 eV, counted from grey Sn (space group Fd-3m), so dissolving it gives off heat. That is for the growth of the host that favours the solute most, with a chemical potential, counted from the element at 0 K, of 0.00 eV for Bi, in equilibrium with elemental Bi. The heat would be −0.14 eV on Bi2 and 1.34 eV on Ti, in the growth that favours each. At saturation the heat on Bi1 is 0.06 eV, with chemical potentials, counted from the elements at 0 K, of −0.29 eV for Sn and 0.00 eV for Bi, in equilibrium with elemental Bi, solid Ti₈Bi₉ from the Materials Project and solid Ti₆Sn₅ from the Materials Project. The higher the heat at saturation, the less dissolves. r²SCAN puts grey tin about 0.1 eV too low beside the metal, which raises a heat that is counted from it.", "With the Sn on Bi1, relaxing moves the nearest atoms: 4 Ti by 0.01 Å inwards; 3 Bi by 0.06 Å inwards. The Sn stays on the site, and as nearest neighbours has 4 Ti at 2.94 to 3.00 Å and 3 Bi at 3.30 to 3.35 Å. By the cell's stress and the host's bulk modulus, each atom of Sn would shrink the crystal by 4.1 Å³, or 17% of a mean atom's volume. This state has no moments, and no run started with one on the solute.", "On Bi2 the Sn would change the volume by −4.3 Å³, and has 4 Ti at 3.02 to 3.05 Å and 3 Bi at 3.04 to 3.39 Å. On Ti it would change the volume by +21.6 Å³, and has 2 Ti at 2.80 Å and 8 Bi at 3.12 to 3.29 Å.", "No site between the atoms was calculated. Each cell was relaxed again after the Sn had been pushed 0.3 Å off its place, so that no symmetry could hold it. That gained no more than 0.02 eV. A lower form may still have been missed. Zero-point motion and the entropy of vibrations are left out."]}, "run_times": {"this_property": ["Choice of a supercell: 3 s on 16 vCPUs (AMD EPYC).", "r²SCAN single point, 9 runs: from 56 s (12 atoms, 576 k-points) to 3.0 min (48 atoms, 144 k-points) on 16 vCPUs (AMD EPYC), summing to 16 min.", "r²SCAN relaxation in a fixed cell, 9 runs (48 atoms, 3×3×3 k-mesh): from 52 s (4 steps) to 2.9 min (5 steps) on 16 vCPUs, summing to 14 min.", "Together these used 7.8 vCPU-hours.", "Its runs, timed or not, include those on the perfect crystal, but not any shared ones behind its elements' energies and its competing phases."]}}